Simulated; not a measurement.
{"formula": "Y2Cu2O5", "space_group": "Pnma", "property": "lattice thermal conductivity", "of": {"temperature_K": 300}, "method": {"name": "the phonons' Boltzmann equation with three-phonon, four-phonon and isotope scattering but none by spins, and wave-like tunnelling between branches, on forces from r²SCAN", "program": "The DFT code, phono3py 4.13 and FourPhonon 1.3, with our own scripts for the force constants", "known_error": "In our test of r²SCAN near 300 K on 44 crystals that are bonded in three dimensions, it lay typically 13% above single crystals' measured values and 50% above polycrystals', and one in ten was off by a factor of 2. None of those was a metal or a magnet, or held hydrogen."}, "notes": ["The conductivity is a mean over directions, for the perfect lattice as it is at 0 K, whether or not that survives to this temperature.", "The force constants were fitted to the forces in 20 randomly displaced supercells, with Born charges found by perturbation theory with PBEsol+U, on the crystal as relaxed in that, with a U of 7 eV on Cu.", "The strongest bonds set the cubic forces' share, which says little of a loosely held atom.", "The carriers' medians are weighted by the heat that each mode carries, and that of the free path needn't be the product of the other two. These medians follow whichever modes still carry the heat, so more scattering can raise them.", "Branches are counted from the lowest at each wavevector.", "The phonons' mesh has 147 wavevectors, and a listed mode's share of the heat is that of all its equivalent wavevectors together. The modes nearest Γ also stand for the longer waves that the mesh misses, so their shares, and those of the lowest frequencies, depend on the mesh.", "Tunnelling between branches is in the conductivity, and is left out of the shares of the heat and of the medians.", "The grains' walls are taken to scatter every phonon. The values by axis within one grain have the bulk crystal's tunnelling.", "An element's sites are numbered in the order in which the structure lists them.", "The heat capacity and the diffusivity too are the vibrations' alone.", "Wavevectors q are in the reciprocal axes of the conventional cell.", "The remaining notes are on the crystal's structure and ground state.", "A real form can lie above another if it is made at high pressure or temperature. DFT can also misrank two forms, as r²SCAN puts rutile above anatase, and hcp Co above bcc.", "r²SCAN can choose the wrong magnetic order, or give one to a crystal that really has none."], "caution": "The crystal's structure or ground state is in some doubt; see the notes after the results.", "values": {"conductivity_W_per_m_K": 6.7, "conductivity_by_axis_W_per_m_K": {"a": 6.6, "b": 6.7, "c": 6.8}, "isotopically_pure_conductivity_W_per_m_K": 6.7, "conductivity_in_100_nm_grains_W_per_m_K": 3.7, "conductivity_by_axis_within_one_100_nm_grain_W_per_m_K": {"a": 3.7, "b": 3.9, "c": 3.5}, "frequency_below_which_heat_is_carried_in_100_nm_grains_cm-1": {"50%": 65, "90%": 182}, "percent_of_heat_by_the_lowest_three_branches_in_100_nm_grains": 64, "lattice_thermal_diffusivity_mm2_per_s": 2.7, "isochoric_heat_capacity_MJ_per_m3_K": 2.44, "heat_carriers": {"median_free_path_nm": 83, "median_speed_km_per_s": 2.9, "median_lifetime_ps": 27, "percent_of_heat_capacity_that_carries_half_the_heat": 0.51}, "frequency_below_which_heat_is_carried_cm-1": {"50%": 48, "90%": 122}, "percent_of_heat_by_frequency_cm-1": {"0 to 20": 3, "20 to 40": 34, "40 to 60": 27, "60 to 80": 20, "80 to 100": 5, "100 to 120": 2, "120 to 140": 1, "140 to 160": 2, "160 to 180": 1, "180 to 200": 1, "over 200": 4}, "percent_of_heat_by_branch": {"1": 32, "2": 33, "3": 13, "4": 5, "5": 4, "6": 0, "7 to 108": 12}, "modes_that_carry_the_most_heat": [{"branch": 2, "at": "q = (0, 1/3, 0)", "equivalent_wavevectors": 2, "frequency_cm-1": 30, "speed_km_per_s": 3.0, "lifetime_ps": 100, "percent_of_heat": 4.0}, {"branch": 1, "at": "q = (1/7, 1/3, 1/7)", "equivalent_wavevectors": 8, "frequency_cm-1": 44, "speed_km_per_s": 3.1, "lifetime_ps": 36, "percent_of_heat": 3.8}, {"branch": 1, "at": "q = (0, 1/3, 1/7)", "equivalent_wavevectors": 4, "frequency_cm-1": 37, "speed_km_per_s": 3.1, "lifetime_ps": 55, "percent_of_heat": 3.5}, {"branch": 2, "at": "q = (0, 0, 1/7)", "equivalent_wavevectors": 2, "frequency_cm-1": 22, "speed_km_per_s": 3.2, "lifetime_ps": 120, "percent_of_heat": 3.3}, {"branch": 3, "at": "q = (0, 0, 1/7)", "equivalent_wavevectors": 2, "frequency_cm-1": 38, "speed_km_per_s": 5.3, "lifetime_ps": 46, "percent_of_heat": 3.3}, {"branch": 2, "at": "q = (1/7, 0, 1/7)", "equivalent_wavevectors": 4, "frequency_cm-1": 32, "speed_km_per_s": 3.1, "lifetime_ps": 62, "percent_of_heat": 3.1}, {"branch": 1, "at": "q = (0, 0, 1/7)", "equivalent_wavevectors": 2, "frequency_cm-1": 19, "speed_km_per_s": 2.9, "lifetime_ps": 150, "percent_of_heat": 3.1}, {"branch": 2, "at": "q = (0, 1/3, 1/7)", "equivalent_wavevectors": 4, "frequency_cm-1": 40, "speed_km_per_s": 3.4, "lifetime_ps": 40, "percent_of_heat": 3.1}], "heat_capacity_weighted_anharmonic_linewidth_percent_of_frequency": 2.5, "cubic_forces_at_classical_thermal_displacements_percent_of_harmonic": 18, "four_phonon_percent_of_heat_carrying_phonons_scattering": 4, "tunnelling_percent_of_conductivity": 7}, "structure": {"cell": {"a": 6.199, "b": 11.181, "c": 7.133}, "sites": [["Y", "8d", 0.2483, 0.0223, 0.1201], ["Cu", "4c", 0.4096, 0.25, 0.881], ["Cu", "4c", 0.4301, 0.25, 0.3521], ["O", "4c", 0.251, 0.25, 0.1174], ["O", "8d", 0.0683, 0.5874, 0.3568], ["O", "8d", 0.0983, 0.588, 0.8882]], "relaxed_in": "r²SCAN", "starting_structure": "a measured one from the Crystallography Open Database"}, "ground_state": {"method": "r²SCAN", "program": "dft", "energy_above_hull_meV_per_atom": 47, "magnetic_order": "antiferromagnetic"}, "notes_on_the_results": {"notes": ["The forces are those of the antiferromagnetic state that was calculated, at 0 K. Its spins then have less symmetry than the crystal, so the fit averages the force constants over their domains, and misses the harmonic forces by 0.4%. Heat that the spins carry is left out, and so is their scattering of phonons. That scattering would lower the lattice's part, above all where the spins are disordered. In our test at 300 K, MnF₂, MnO and MnTe, and NiO and Fe₂O₃ with a U, came out at 0.7 to 1.4 times their measured conductivities, but Cr₂O₃ at 3.4 times.", "The conductivity would be 4% higher without four-phonon scattering, and unchanged in the relaxation-time approximation.", "Our own correction for the longest sound waves, which phono3py's mesh samples poorly, gives 18% of the conductivity.", "Tunnelling isn't calculated again for the mean values without four-phonon scattering, with one isotope of each element and in grains, but is held at 0.45 W/(m K).", "By the fitted force constants, the lowest optical mode at Γ is 65 cm⁻¹, moving the atoms mostly along c, with 75% of its kinetic energy on Y and 23% on O (13% on O2); and the lowest mode of the waves that double the cell, at q = (0, 1/2, 0), is 41 cm⁻¹, moving the atoms mostly along c, with 54% of its kinetic energy on Y, 25% on Cu (14% on Cu1 and 11% on Cu2) and 21% on O.", "A separate calculation of its harmonic spectrum, by frozen waves, found no imaginary mode at its own wavevectors.", "The remaining notes are on the crystal's structure and ground state.", "Another structure of this formula, a measured one (COD 1539599) in space group Pna2_1, lies 16 meV per atom below the crystal.", "Without a U, the gap in r²SCAN of a compound with moments on an open d shell can be several times too narrow."]}, "run_times": {"this_property": ["Drawing of randomly displaced supercells: 4 s on 4 vCPUs (Intel Xeon).", "r²SCAN single point, 24 runs (spin-polarised): from 2.2 min (288 atoms, 2 k-points) to 9.1 min (360 atoms, 4 k-points) on 16 vCPUs (AMD EPYC), summing to 1.9 h.", "PBEsol+U single point, 4 runs (72 atoms, spin-polarised): from 22 s (12 k-points) to 82 s (64 k-points) on 16 vCPUs (AMD EPYC), summing to 3.0 min.", "PBEsol+U search for the lowest filling of the orbitals (72 atoms, 4 k-points, spin-polarised, light settings): 3.1 min on 4 vCPUs (AMD EPYC).", "PBEsol+U relaxation (72 atoms, 24 k-points, spin-polarised, 5 steps): 61 s on 16 vCPUs (AMD EPYC).", "PBEsol+U single point with band energies, 3 runs (72 atoms, 40 k-points, spin-polarised): from 99 s (bands at 39 k-points) to 2.5 min (bands at 73 k-points) on 16 vCPUs (AMD EPYC), summing to 6.5 min.", "PBEsol+U DFPT permittivity and Born charges with their ground state (72 atoms, 32 k-points, 128-point k-mesh for the field's response in a reduced basis, spin-polarised): 1.7 h on 32 vCPUs (Intel Xeon).", "phono3py and FourPhonon, phonon Boltzmann transport with three-phonon scattering and randomly sampled four-phonon processes, after a fit of force constants to given forces (36 atoms, 147 three-phonon q-points): 9.4 min on 16 vCPUs (AMD EPYC).", "Together these used 90 vCPU-hours."]}}